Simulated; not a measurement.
{"fragment": "CHCCHCHCHCC", "formula": "C7H4", "face": "Rh(100)", "about": "Part of a network of reactions for the thermal atomic layer deposition of Rh on itself. The slab was cut from the crystal at rev-vdW-DF2's lattice (a = 3.811 Å), and is 7.6 Å thick, with its lowest 60% of atoms held. In rev-vdW-DF2 its surface energy is 14% above that of the lowest face that was tried, (111). In rev-vdW-DF2's tests of this slab with Cl, CO and an adatom, a finer k-mesh than the energies' moved an energy of adsorption by up to 0.01 eV (0.6%), a wider cell (where the site was the same) by 0.007 eV (0.4%), and more held layers by 0.02 eV (1.1%), where the percentages are of those energies' mean size.", "method": "Plane-wave PAW DFT. rev-vdW-DF2 made the structures and vibrations, from starts that learned potentials proposed, and r²SCAN+rVV10, optB88-vdW and RPBE are single points on those structures. optB88-vdW is close kin to rev-vdW-DF2, so their agreement shows little, and RPBE has no dispersion, so it binds large fragments too weakly. A star marks what is adsorbed. Each fragment is alone in its cell on a clean face, where a film that grows is crowded and rough. Energies are electronic, with no zero-point energy unless they say so. The slab is Rh80, with its lowest 48 atoms held, in a cell of 1.16 nm² by 25 Å, with a dipole correction. Its k-mesh is 2×2 shifted for structures and 3×3 for energies, which are extrapolated from a Gaussian smearing of 0.2 eV. Each energy had a search for lower electronic states. rev-vdW-DF2's also tested for a magnet, and the other methods have spin only where it found one. Free molecules and solids were relaxed in rev-vdW-DF2 too, in cells and meshes of their own, and each method has one cutoff for them and the slab. Atoms count as bonded within 1.22 times the sum of their covalent radii plus 0.1 Å, and hollows of different stacking aren't told apart. Wavenumbers are with the slab held still, so by the reduced mass the stretch of a bond to one of its atoms is too low, by up to about half where that atom is much the lighter.", "search": "The learned potential PET-MAD relaxed 112 starts, which were made by docking it at random sites. It then tried 96 changes to the lowest. Another learned potential relaxed 144 more starts. DFT relaxed 5 of the proposed structures.", "known_errors": ["Against 9 binding energies of H, O and small molecules on Ru, Rh and Ir, derived from measurements, the mean absolute error was 0.33 eV (29% of the mean size) in rev-vdW-DF2, 0.49 (43%) in r²SCAN+rVV10, 0.33 (29%) in optB88-vdW and 0.29 (25%) in RPBE. In rev-vdW-DF2, all of them were too strong. RPBE's error is mostly that of NH₃ and two alkanes, which it binds too weakly or not at all. In rev-vdW-DF2, 7 differences between them of over 0.2 eV (0.61 on average) were 25% off, and 100% had the right sign. So rev-vdW-DF2 missed our pass mark (0.2 eV and 25%, with differences under 50% off and 85% right in sign). Trends between faces are barely tested. No measured case had a halogen, a precursor or a large ligand, or was on Mo or a compound.", "A random 75 early fragments were searched again, about three times as hard and from another seed. In rev-vdW-DF2 that found a state over 0.1 eV lower (3% of a mean formation energy) in 6 of them, by at most 0.8 eV. The larger ones among them had had about 50 to 65 starts on PET-MAD, where later ones have 112."], "first_starts_that_became_something_else_on_PET-MAD": {"cyclo[C(C)CHCCHCHCH]*": 3, "CCCHCHCHCC* + H*": 2, "cyclo[C(CH)CCCHCHCH]*": 2, "cyclo[CCCHCCHCHCH]*": 1, "others": 3}, "formation_energy_eV": {"reaction": "7 CH4(g) → CHCCHCHCHCC* + 12 H2(g)", "rev-vdW-DF2": 5.94, "r²SCAN+rVV10": 6.54, "optB88-vdW": 6.16, "RPBE": 8.57, "range": "2.63 eV, 39% of their mean size (0.60 eV without RPBE)", "signs": "agree"}, "in_rev-vdW-DF2": {"bonded": "C to 4 Rh; C to 2 Rh (×3); C to 1 Rh (×3)", "bonds_to_the_slab_Å": {"C1–Rh(s)": [1.97, 1.98, 2.44, 2.45], "C2–Rh(s)": [2.03, 2.1], "C3–Rh(s)": [2.21], "C5–Rh(s)": [2.28], "C7–Rh(s)": [2.15], "C9–Rh(s)": [2.04, 2.08], "C10–Rh(s)": [2.07, 2.07]}, "own_bonds_Å": {"C1–C2": 1.38, "C2–C3": 1.42, "C3–C5": 1.46, "C5–C7": 1.47, "C7–C9": 1.43, "C9–C10": 1.43}, "bader_charge_e": -0.82, "bader_charges_e": {"C1": -0.26, "C2": -0.25, "C3": -0.03, "C5": -0.06, "C7": -0.06, "C9": -0.2, "C10": -0.21}, "work_function_eV": {"clean": 5.37, "with_it": 4.71}, "d_band_centre_of_the_bonded_atoms_when_clean_eV": -1.69, "largest_move_of_a_slab_atom_Å": 0.2, "wavenumbers_cm-1": "147 200 284 326 344 355 414 428 434 458 485 518 542 575 682 711 782 809 849 896 938 1026 1050 1128 1220 1280 1332 1385 1451 2964 3019 3032 3045", "poses_and_their_eV_above_it_on_the_structures_mesh": [["C to 4 Rh; C to 2 Rh (×3); C to 1 Rh (×3)", 0.0], ["C to 4 Rh; C to 2 Rh (×3); C to 1 Rh (×3)", 0.6], ["C to 4 Rh; C to 2 Rh (×3)", 0.94]], "structure_Å": "C1 0.00 0.00 1.11; C2 -1.31 0.03 1.56; C3 -2.32 -0.81 2.11; H4 -2.03 -1.65 2.76; C5 -3.71 -0.38 2.12; H6 -4.37 -0.98 2.76; C7 -4.03 1.05 2.09; H8 -4.87 1.38 2.72; C9 -3.18 2.03 1.49; C10 -3.09 3.45 1.53; H11 -3.08 4.01 2.48; Rh(s) -1.72 1.46 0.18; Rh(s) -1.73 -1.39 0.06; Rh(s) 0.98 1.40 0.10; Rh(s) 1.03 -1.33 0.10; Rh(s) -4.39 -1.25 0.13; Rh(s) -4.51 1.40 0.02; Rh(s) -4.41 4.11 0.07; Rh(s) -1.75 4.11 0.09"}, "run_times": ["a search for a fragment's poses with the learned potential PET-MAD (91 atoms): 1,094 s on 16 vCPUs (Intel Xeon).", "relaxations with a learned potential, and not DFT (91 atoms): 32 s on one shared H100.", "rev-vdW-DF2 relaxation of a slab, 6 runs (80 to 91 atoms): 67 to 373 s each on 16 vCPUs (AMD EPYC, Intel Xeon).", "rev-vdW-DF2 single point on a slab, with a search for lower electronic states, 3 runs (80 to 91 atoms): 36 to 823 s each on 16 vCPUs (AMD EPYC, Intel Xeon).", "r²SCAN+rVV10 single point on a slab, with a search for lower electronic states, 2 runs (80 to 91 atoms): 157 to 317 s each on 16 vCPUs (AMD EPYC, Intel Xeon).", "optB88-vdW single point on a slab, with a search for lower electronic states, 2 runs (80 to 91 atoms): 129 to 210 s each on 16 vCPUs (Intel Xeon).", "RPBE single point on a slab, with a search for lower electronic states, 2 runs (80 to 91 atoms): 55 to 153 s each on 16 vCPUs (AMD EPYC, Intel Xeon).", "rev-vdW-DF2 force constants of an adsorbate by finite differences in the DFT code, 2 runs (91 atoms): 974 to 1,612 s each on 16 vCPUs (Intel Xeon)."]}